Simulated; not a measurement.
{"formula": "Fe3C", "space_group": "Pnma", "property": "orbital make-up of the electronic states", "method": {"name": "r²SCAN, with Löwdin's projections of the states", "program": "our DFT code", "known_error": "In our tests on 61 crystals, our DFT code and VASP agreed within 0.05 eV on a centre and 1 point on a share nine times in ten, but another choice of orbitals often changes a share by 10 to 60% of itself, and typically moves a centre by 0.1 eV, or by 0.3 for an early metal's d and 0.7 for a metal's p."}, "notes": ["Our DFT code projects the states on free atoms' orbitals, made orthogonal by Löwdin's method, and our own script averages over energy, so counts and shares are approximate.", "A shell's centre is the mean energy of the middle 80% of its filled states, over all its element's atoms, and its marks are the means around their 10% and 90% points. Its count includes its share of the bonds, so a formally empty shell has one too.", "Energies are from the Fermi level, and states are counted down to −12 eV, or −17 for C 2p. A shell may have gaps between its marks, so its centre is a mean and needn't be a level. Weight in a distant band can pull a mark far out, and the centre too.", "Densities of states are of both spins, and are converged to about 5%, except beside narrow peaks and in dips. Those at the Fermi level are averaged over about 0.1 eV, so beside a steep edge they take in its tail.", "The rest of the states lies in shells that aren't named, such as most elements' outer s, or in no orbital, as between the atoms. Most metals' empty p shells aren't projected on, so their neighbours' counts and shares take in part of that weight.", "The remaining notes are on the crystal's structure and ground state.", "A real form can lie above another if it is made at high pressure or temperature. DFT can also misrank two forms, as r²SCAN puts rutile above anatase, and hcp Co above bcc.", "r²SCAN puts the magnetic metals Cr, Fe and Co too low in energy beside many of their compounds, so one that has been made can seem unstable, most of all where that element is among its competing phases.", "r²SCAN can give a metal moments that are too large, or that the real one lacks, and can choose the wrong order."], "caution": "The crystal's structure or ground state is in some doubt; see the notes after the results.", "structure": {"cell": {"a": 5.172, "b": 6.53, "c": 4.559}, "sites": [["Fe", "4c", 0.0394, 0.25, 0.1654], ["Fe", "8d", 0.1748, 0.0618, 0.6631], ["C", "4c", 0.3738, 0.25, 0.9386]], "relaxed_in": "r²SCAN", "starting_structure": "a measured one from the Crystallography Open Database"}, "values": {"filled_shells": {"Fe 3d": {"electrons_per_atom": 6.7, "centre_eV": -2.84, "lower_mark_eV": -5.4, "upper_mark_eV": -0.9}, "C 2p": {"electrons_per_atom": 3.5, "centre_eV": -5.69, "lower_mark_eV": -7.5, "upper_mark_eV": -2.4}}, "states_at_the_fermi_level_per_eV_per_atom": 0.59, "mean_states_per_eV_per_atom_in_ranges_from_the_fermi_level": {"−1.5 to 0 eV": 0.74, "−0.3 to 0 eV": 0.6, "0 to 0.3 eV": 0.54, "0 to 1.5 eV": 0.73}, "shares_at_the_fermi_level_percent": {"Fe 3d": 83, "C 2p": 8, "the rest": 8}, "states_at_the_fermi_level_per_eV_per_atom_of_its_element": {"Fe 3d": 0.65, "C 2p": 0.2}}, "ground_state": {"method": "r²SCAN", "program": "our DFT code", "energy_above_hull_meV_per_atom": 157, "magnetic_order": "ferromagnetic"}, "notes_on_the_results": {"notes": ["Within 1.5 eV of the Fermi level the density of states, per eV and atom and averaged over about 0.1 eV, is highest (1.01) at the lower end of that range. Within 1.5 eV of the Fermi level it is lowest (0.42) at −0.30 eV.", "The remaining notes are on the crystal's structure and ground state.", "Another structure of this formula, one from the Materials Project in space group P6_322, lies 8 meV per atom below the crystal."]}, "run_times": {"this_property": ["Our DFT code, r²SCAN single point with density of states (16 atoms, 336 k-points, 1,950-point k-mesh for the density of states, spin-polarised): 77 s on 16 vCPUs (AMD EPYC)."]}}